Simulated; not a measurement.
{"formula": "Y5Rh4Au", "space_group": "P4/mmm", "property": "optical response and colour of a metal", "method": {"name": "r²SCAN", "program": "dft", "known_error": "In our tests on 21 metals, its reflectance near 633 nm missed the measured one by 4 percentage points in the median, but by 19 to 28 in copper, TiN and AuAl₂, and in an earlier test by 38 in VN."}, "notes": ["The spectrum is that of independent particles, without local fields or spin–orbit coupling. The free electrons' damping isn't calculated, but taken as 0.1 eV. The transitions between bands are smeared by 0.1 eV, and their lifetimes, which would smooth peaks and dips, are left out.", "A reflectance is a flat surface's at normal incidence, and the colour is that of its mirror reflection in daylight. They and ε are means over polarisations. The film is free-standing and has that mean ε, and the sunlight is AM1.5G. The sphere is far smaller than the wavelength, and a value for a range is a mean over photon energy. The dip is the lowest clear local minimum from 390 to 750 nm, and its place is only rough.", "The lowest plasmon is taken as the first energy at which ε₁ rises through zero with an ε₂ under 2, or under 5 if that zero is sharp. The strongest peak of energy loss can lie far higher. Over 8 eV ε₁ often grazes zero, so the plasmon can be many eV wide, and another zero could have counted. Its energy hasn't been tested against measurement."], "structure": {"cell": {"a": 3.417, "c": 17.619}, "sites": [["Y", "1a", 0, 0, 0], ["Y", "2g", 0, 0, 0.1952], ["Y", "2g", 0, 0, 0.3901], ["Rh", "2h", 0.5, 0.5, 0.0977], ["Rh", "2h", 0.5, 0.5, 0.2939], ["Au", "1d", 0.5, 0.5, 0.5]], "relaxed_in": "r²SCAN", "starting_structure": "a calculated one from the Alexandria database"}, "values": {"unscreened_plasma_energy_of_free_electrons_eV": 4.6, "least_unscreened_plasma_energy_over_polarisations_eV": 4.53, "polarisation_of_plasmon_and_onset": "none, as they are those of the mean ε", "lowest_plasmon_eV": 11.37, "interband_onset_eV": null, "reflectance_percent": {"450 nm": 35, "550 nm": 39, "633 nm": 60, "650 nm": 62}, "permittivity_at_633_nm": {"ε1": -6.6, "ε2": 7.7}, "dip_in_reflectance": {"wavelength_nm": 490, "reflectance_percent": 33}, "interband_ε2": {"0.5 eV": 64, "0.75 eV": 47, "1 eV": 32, "1.25 eV": 20, "1.5 eV": 15, "2 eV": 7.0, "3 eV": 8.4, "5 eV": 8.5}, "plasmonic_quality_−ε1/ε2_at_633_nm": 0.86, "colour_CIELAB": {"L*": 72, "a*": 14, "b*": 12, "C*": 19}, "sunlight_absorbed_by_an_opaque_piece_percent": 39, "daylight_through_a_10_nm_film_percent": 51, "width_of_hyperbolic_range_eV": 0.0, "absorption_of_a_small_sphere_in_water_um2_per_um3": {"400 to 700 nm": 25, "700 to 1350 nm": 5.8}, "mean_interband_ε2_from_800_to_2500_nm": 33}, "ground_state": {"method": "r²SCAN", "program": "dft", "energy_above_hull_meV_per_atom": 9, "magnetic_order": "none"}, "notes_on_the_results": {"notes": ["The free electrons' plasma energy is 4.60 eV (4.6 across c and 4.5 along c). The mean ε₁ first rises through zero at 2.33 eV, but with an ε₂ of 6.5 that is too damped to count as a plasmon. The lowest zero that is sharp, or has little loss, is the plasmon at 11.37 eV.", "Up to 8 eV, the mean ε₂ of the transitions between bands has a local peak of 12 at 4.4 eV. It is already over 1 at 0.3 eV, the lowest energy that is looked at, so no onset is given. A clear window, in which it stays under 1 just above the plasmon, is looked for only where the plasmon lies under 5 eV.", "At 633 nm, by axis, ε is −4.2 + 8.0i across c and −12 + 7.2i along c. Depending on the polarisation, it reflects 53% across c and 75% along c, a contrast of 23 points by the unrounded values.", "Between 0.5 and 5 eV, a small sphere of it in water absorbs with its most prominent peak at 2.18 eV, where its cross-section for each volume is 36 μm² per μm³ and ε is −3.9 + 4.9i for the polarisation that absorbs most. By 5 eV that cross-section has risen further, to 57. The sphere's plasmon needs ε₁ near −3.5 and a small ε₂.", "From 5.09 eV to 5.31 eV, ε₁ is negative for one polarisation and positive for another, and that is the widest of several such stretches. But to count as hyperbolic it has to be larger in size than ε₂ in both, and no such range is 0.05 eV wide. Within that stretch it comes nearest at 5.15 eV, where ε is −0.39 + 8.5i across c and 0.38 + 8.6i along c."]}, "run_times": {"this_property": ["r²SCAN single point with independent-particle optics (10 atoms, 324 k-points, 162-point k-mesh for the optics, 178 bands, k·p interpolation between the k-points): 1.9 min on 4 vCPUs (AMD EPYC)."]}}